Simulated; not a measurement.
{"formula": "Mn4Ta2O9", "space_group": "P-3c1", "property": "vacancy", "of": {"defect": "O vacancy", "site": ["O", "6f", 0.2769, 0, 0.25], "charge": 0}, "method": {"name": "r²SCAN+U (U = 1.7 eV on Mn) supercell, relaxed in a fixed cell", "program": "dft", "known_error": ""}, "notes": ["It is in an antiferromagnetic supercell of 120 atoms that repeats every 10.6 Å.", "With a U, the energy of elemental O has a shift that is fitted to measured formation enthalpies.", "In the compound the chemical potential of O is at most its element's, and wherever it is lower, the vacancy costs less by as much.", "Only the neutral defect was calculated, though in a crystal with a gap a charged one may cost less.", "An element's sites are numbered in the order in which the structure lists them.", "The values leave out spin–orbit coupling.", "The remaining notes are on the crystal's structure and ground state.", "In our tests on oxides of divalent Mn or Ni, the gap in r²SCAN with a U was mostly too narrow, by up to 1.8 eV.", "r²SCAN+U can choose the wrong magnetic order, or give one to a crystal that really has none."], "caution": "Some of these results are doubtful; see the notes after them.", "values": {"formation_energy_with_its_atom_put_in_its_element_eV": 5.81, "element_as": "O₂'s fitted energy", "change_of_net_moment_muB": 0.0}, "structure": {"cell": {"a": 5.324, "c": 14.351}, "sites": [["Mn", "4d", "1/3", "2/3", 0.0185], ["Mn", "4d", "1/3", "2/3", 0.3036], ["Ta", "4c", 0, 0, 0.1432], ["O", "6f", 0.2769, 0, 0.25], ["O", "12g", 0.0274, 0.3353, 0.9139]], "relaxed_in": "r²SCAN+U (U = 1.7 eV on Mn)", "starting_structure": "a calculated one from the Materials Project"}, "ground_state": {"method": "r²SCAN+U", "program": "dft", "energy_above_hull_meV_per_atom": 0, "magnetic_order": "antiferromagnetic"}, "notes_on_the_results": {"notes": ["Of the sites that DFT relaxed, the cheapest is O1.", "Relaxing moves the nearest atoms: 2 Mn by 0.20 Å inwards; 2 Ta by under 0.01 Å.", "The crystal's gap in r²SCAN+U is 3.14 eV, and the vacancy leaves 2.0 electrons in it, about 1.1 eV above the valence band.", "Taken as a simple anion's, the vacancy frees two electrons. A U can hold them on single atoms, so relaxations were started with them on chosen atoms, and with none chosen. In the lowest, no single atom with a U takes up much of them. Every start ended in that state. Other placements may be lower.", "A learned potential (PET-OMat) gave DFT its first guesses, and found no other low minimum by pushing the atoms around this vacancy. Also relaxed: O2, 0.63 eV higher (its largest move is Mn's 0.35 Å and its highest filled level lies about 1.4 eV above the valence band)."]}, "run_times": {"this_property": ["The learned potential PET-OMat, relaxations of a supercell with a vacancy (119 atoms, 2 defect positions): 81 s on 16 vCPUs (AMD EPYC).", "r²SCAN+U relaxation in a fixed cell, 6 runs (9 k-points, spin-polarised): from 2.3 min (120 atoms, 5 steps) to 7.3 min (119 atoms, 8 steps) on 16 vCPUs, summing to 28 min.", "r²SCAN+U relaxation in a fixed cell (119 atoms, 9 k-points, spin-polarised, 7 steps): 11 s on one H100 GPU.", "r²SCAN+U single point (30 atoms, 36 k-points, spin-polarised): 49 s on 4 vCPUs (Intel Xeon Platinum 8375C).", "r²SCAN+U single point, 2 runs (spin-polarised): 23 s (30 atoms, 72 k-points) and 3.0 min (119 atoms, 18 k-points) on 16 vCPUs (AMD EPYC).", "Together these used 8.9 vCPU-hours and 11 s of an H100.", "Its runs, timed or not, include those on the perfect crystal, but not any shared ones behind its element's energy."]}}